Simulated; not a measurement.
{"formula": "Y4GeAs2", "space_group": "I-42d", "property": "orbital make-up of the electronic states", "method": {"name": "r²SCAN, with Löwdin's projections of the states", "program": "our DFT code", "known_error": "In our tests on 61 crystals, our DFT code and VASP agreed within 0.05 eV on a centre and 1 point on a share nine times in ten, but another choice of orbitals often changes a share by 10 to 60% of itself, and typically moves a centre by 0.1 eV, or by 0.3 for an early metal's d and 0.7 for a metal's p."}, "notes": ["Our DFT code projects the states on free atoms' orbitals, made orthogonal by Löwdin's method, and our own script averages over energy, so counts and shares are approximate.", "A shell's centre is the mean energy of the middle 80% of its filled states, over all its element's atoms, and its marks are the means around their 10% and 90% points. Its count includes its share of the bonds, so a formally empty shell has one too.", "Energies are from the Fermi level, and states are counted down to −17 eV. A shell may have gaps between its marks, so its centre is a mean and needn't be a level. Weight in a distant band can pull a mark far out, and the centre too.", "Densities of states are of both spins, and are converged to about 5%, except beside narrow peaks and in dips. Those at the Fermi level are averaged over about 0.1 eV, so beside a steep edge they take in its tail.", "The rest of the states lies in shells that aren't named, such as most elements' outer s, or in no orbital, as between the atoms. Most metals' empty p shells aren't projected on, so their neighbours' counts and shares take in part of that weight.", "The d shell of Y is wide enough to take in part of the neighbours' states, so its weight in the filled states and at the Fermi level can be too high."], "caution": "The crystal's structure or ground state is in some doubt; see the notes after the results.", "structure": {"cell": {"a": 8.774, "c": 8.754}, "sites": [["Y", "16e", 0.0644, 0.1839, 0.3085], ["Ge", "4a", 0, 0, 0], ["As", "8d", 0.3755, 0.25, 0.125]], "relaxed_in": "r²SCAN", "starting_structure": "a calculated one from the Alexandria database"}, "values": {"filled_shells": {"Y 4d": {"electrons_per_atom": 2.1, "centre_eV": null, "lower_mark_eV": null, "upper_mark_eV": -0.3}, "Ge 4s": {"electrons_per_atom": 1.3, "centre_eV": -8.58, "lower_mark_eV": -8.7, "upper_mark_eV": -7.5}, "Ge 4p": {"electrons_per_atom": 3.2, "centre_eV": -2.19, "lower_mark_eV": -4.0, "upper_mark_eV": -1.5}, "As 4s": {"electrons_per_atom": 1.5, "centre_eV": -11.36, "lower_mark_eV": -11.7, "upper_mark_eV": -10.6}, "As 4p": {"electrons_per_atom": 3.9, "centre_eV": -3.38, "lower_mark_eV": -4.6, "upper_mark_eV": -2.1}}, "states_at_the_fermi_level_per_eV_per_atom": 0.55, "mean_states_per_eV_per_atom_in_ranges_from_the_fermi_level": {"−1.5 to 0 eV": 0.25, "−0.3 to 0 eV": 0.46, "0 to 0.3 eV": 0.84, "0 to 1.5 eV": 0.63}, "shares_at_the_fermi_level_percent": {"Y 4d": 85, "As 4p": 5, "Ge 4p": 3, "the rest": 7}, "states_at_the_fermi_level_per_eV_per_atom_of_its_element": {"Y 4d": 0.81, "Ge 4s": 0.007, "Ge 4p": 0.12, "As 4s": 0.008, "As 4p": 0.096}}, "ground_state": {"method": "r²SCAN", "program": "our DFT code", "energy_above_hull_meV_per_atom": 85, "magnetic_order": "ferromagnetic"}, "notes_on_the_results": {"notes": ["Part of Y 4d lies far down, among the s bands, which pull its lower mark down to −7.7 eV, and can pull its centre too, which comes out at −2.61 eV, so neither is given as a value.", "Within 1.5 eV of the Fermi level the density of states, per eV and atom and averaged over about 0.1 eV, is highest (0.94) at +0.20 eV. Within 1.5 eV of the Fermi level it is lowest (0.012) at −0.80 eV.", "The remaining notes are on the crystal's structure and ground state.", "DFT often gives a metal weak moments that the real one lacks, so this one's may not be real."]}, "run_times": {"this_property": ["Our DFT code, r²SCAN single point with density of states (14 atoms, 6×6×6 k-mesh, 11×11×11 k-mesh for the density of states, spin-polarised): 3.4 min on 16 vCPUs (Intel Xeon)."]}}